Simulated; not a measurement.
{"formula": "SrCaSiS4", "space_group": "P2_1/m", "property": "orbital make-up of the electronic states", "method": {"name": "r²SCAN, with Löwdin's projections of the states", "program": "our DFT code", "known_error": "In our tests on 61 crystals, our DFT code and VASP agreed within 0.05 eV on a centre and 1 point on a share nine times in ten, but another choice of orbitals often changes a share by 10 to 60% of itself, and typically moves a centre by 0.1 eV, or by 0.3 for an early metal's d and 0.7 for a metal's p."}, "notes": ["Our DFT code projects the states on free atoms' orbitals, made orthogonal by Löwdin's method, and our own script averages over energy, so counts and shares are approximate.", "A shell's centre is the mean energy of the middle 80% of its filled states, over all its element's atoms, and its marks are the means around their 10% and 90% points. Its count includes its share of the bonds, so a formally empty shell has one too.", "Energies are from the valence-band top, and states are counted down to −17 eV. A shell may have gaps between its marks, so its centre is a mean and needn't be a level. Weight in a distant band can pull a mark far out, and the centre too.", "The shares of the highest filled and the lowest empty state are means over any states that are degenerate with them. Those within 0.3 eV can differ, since a flatter band nearby can outweigh that state.", "The rest of the states lies in shells that aren't named, such as most elements' outer s, or in no orbital, as between the atoms. Most metals' empty p shells aren't projected on, so their neighbours' counts and shares take in part of that weight.", "The empty d shells of Sr and Ca are projected on for the shares, and not for the counts.", "The d shells of Sr and Ca are wide enough to take in part of the neighbours' states, so their weight in the filled states can be too high.", "The remaining notes are on the crystal's structure and ground state.", "The gap in r²SCAN is typically 20 to 30% too narrow, by our tests."], "values": {"filled_shells": {"Si 3p": {"electrons_per_atom": 2.3, "centre_eV": null, "lower_mark_eV": null, "upper_mark_eV": -3.2}, "S 3p": {"electrons_per_atom": 5.0, "centre_eV": -2.05, "lower_mark_eV": -4.5, "upper_mark_eV": -0.6}}, "shares_within_0.3_eV_of_the_valence_band_top_percent": {"S 3p": 96, "Sr 4d": 1, "Ca 3d": 1, "the rest": 2}, "shares_within_0.3_eV_of_the_conduction_band_bottom_percent": {"Sr 4d": 39, "Ca 3d": 34, "S 3p": 8, "Si 3p": 6, "the rest": 14}, "shares_of_the_highest_filled_state_percent": {"S 3p": 98, "the rest": 2}, "shares_of_the_lowest_empty_state_percent": {"Sr 4d": 41, "Ca 3d": 34, "S 3p": 7, "Si 3p": 6, "the rest": 12}}, "structure": {"cell": {"a": 6.512, "b": 6.625, "c": 8.016, "beta": 107.67}, "sites": [["Sr", "2e", 0.2359, 0.25, 0.4332], ["Ca", "2e", 0.2757, 0.25, 0.9479], ["Si", "2e", 0.7278, 0.25, 0.8103], ["S", "2e", 0.9121, 0.25, 0.0754], ["S", "2e", 0.9187, 0.25, 0.6375], ["S", "4f", 0.4888, 0.502, 0.2447]], "relaxed_in": "r²SCAN", "starting_structure": "a calculated one from the Alexandria database"}, "ground_state": {"method": "r²SCAN", "program": "our DFT code", "energy_above_hull_meV_per_atom": 11, "magnetic_order": "none"}, "notes_on_the_results": {"notes": ["Part of Si 3p lies far down, among the s bands, which pull its lower mark down to −12.2 eV, and can pull its centre too, which comes out at −6.87 eV, so neither is given as a value."]}, "run_times": {"this_property": ["Our DFT code, r²SCAN single point with density of states, 2 runs (14 atoms, 4×4×4 k-mesh, 648-point k-mesh for the density of states): 29 to 30 s each on 16 vCPUs (AMD EPYC).", "Of these, the runs added for the analysis of the shells (methods run: r²SCAN) used 7.7 vCPU-minutes.", "Of these, the runs added for the analysis of the band edges (methods run: r²SCAN) used 8.0 vCPU-minutes.", "A calculation may also rest on runs that weren't added for it."]}}